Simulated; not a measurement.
{"formula": "Hg2CdZnS4", "space_group": "I-42m", "property": "point defect", "of": {"defect": "Cd on Hg's site"}, "method": {"name": "r²SCAN supercell at one k-point, searched from several starting structures in PBEsol, corrected for its size, and set against HSE06's band edges", "program": "VASP 6.6.1, with our DFT code for the band edges and the permittivity, and pydefect 0.10.1 for the correction"}, "notes": ["Charges from +2 to −2 were calculated, in a supercell of 48 atoms whose images lie 10.8 Å apart. There, at one mean-value k-point, away from Γ, VASP relaxed 16 defect structures with PBEsol, and then, with r²SCAN, the best at each charge that the defect held. A relaxation stops, often at its first step in the second functional, once it is predicted to gain under 4 meV more in the first or 8 meV in the second, and that gain is counted. One that runs out of steps may have up to 50 meV left. The size correction (after Kumagai and Oba) uses a static permittivity of 12.9 to 16.5 by axis.", "An electron that might trap itself beside it wasn't sought. Only the nearest neighbours are listed, so longer bonds may be left out."], "caution": "The crystal's structure or ground state is in some doubt; see the notes after the results.", "values": {"host_band_gap_eV": 1.37, "stable_charges": [0], "transition_levels": [], "formation_energy_with_fermi_level_at_valence_band_top_eV": {"+2": 0.4, "0": -0.06}, "formation_energy_with_fermi_level_in_mid_gap_eV": -0.06, "growth_for_these_energies": {"favours_the_defect": "most", "chemical_potentials_from_elements_at_0_K_eV": {"Cd": -1.14, "Hg": 0.0}, "in_equilibrium_with": ["the phases into which the crystal would decompose, in its place", "solid CdS from the Materials Project", "solid HgS from the Materials Project"]}}, "structure": {"cell": {"a": 5.783, "c": 11.514}, "sites": [["Hg", "4d", 0, 0.5, 0.25], ["Cd", "2a", 0, 0, 0], ["Zn", "2b", 0, 0, 0.5], ["S", "8i", 0.2349, 0.2349, 0.3835]], "relaxed_in": "r²SCAN", "starting_structure": "a calculated one from the Alexandria database"}, "ground_state": {"method": "r²SCAN", "program": "our DFT code", "energy_above_hull_meV_per_atom": 24, "magnetic_order": "none"}, "repeats": [{"of": "the study of a defect", "report": ["With r²SCAN, our DFT code recomputed the charge states that are stable or nearly so, on VASP's structures, with its own PAW files and elemental energies. The conditions of growth, the permittivity and HSE06's shift of the band edges weren't recomputed. Our DFT code's orbitals weren't examined, so VASP's runs decide which states count, and which of them move with a band edge. VASP's values are in brackets. Counting from the valence-band top, it has no level in the gap. The defect's formation energy in mid-gap is −0.06 eV (−0.06 eV).", "VASP finds no donor level, and the states that our DFT code repeated give none. VASP finds no acceptor level, and the states that our DFT code repeated give none."], "run_times": {"this_calculation": ["Our DFT code, r²SCAN single point, 2 runs (48 atoms, 1 k-point): 13 to 18 s each on 4 vCPUs (AMD EPYC).", "Our DFT code, r²SCAN single point with band energies (8 atoms, 5×5×5 k-mesh, bands at 26 k-points): 11 s on 4 vCPUs (AMD EPYC).", "Together these used 2.8 vCPU-minutes."]}}], "notes_on_the_results": {"notes": ["Aligned by the mean electrostatic potential, HSE06's valence-band top lies 0.37 eV below r²SCAN's, and its conduction-band bottom 0.24 eV above r²SCAN's, whose gap is 0.76 eV with the supercell's settings. These values leave out spin–orbit coupling, which hardly changes the ground state's gap. Unless it is said below, a deep level stays put while those edges move, so its depth changes by that edge's shift.", "The defect is neutral at every Fermi level, with no level in the gap. No positive state was found to be stable in the gap (though the crossing (+2/0) lies only 0.23 eV inside the valence band).", "At a charge of 0, it has 4 S at 2.54 Å, where Hg had 4 S at 2.56 Å.", "At a charge of +2 it or the atoms near it can rearrange, but the best such structure that was found misses being stable by 0.46 eV where it comes nearest: it has 4 S at 2.42 to 2.66 Å, where Hg had 4 S at 2.56 Å, and lies 0.6 Å off the site, and 2 S atoms have moved 1.0 Å off their sites, and two S have formed a bond of 2.14 Å.", "These energies put the crystal 24 meV per atom above its competing phases of other formulas, which is within the functional's error, so it is taken as level with them, which narrows the chemical potentials' range or fixes them.", "When neutral it costs about nothing, so it mixes freely with the host.", "The remaining notes are on the crystal's structure and ground state.", "Without spin–orbit coupling, a narrow gap in r²SCAN of a compound of Sb, Te, Hg or Tl can be too wide as well as too narrow."], "on_the_method": {"known_error": "This sort of defect wasn't checked systematically, but donors' levels deeper than 0.1 eV were 0.4 eV from measured ones on average, and anion vacancies' 0.6 eV; formation energies were 0.5 eV off for Schottky and Frenkel pairs, nearly all in halides, and a like calculation of neutral oxygen vacancies was 0.8 eV off."}}, "run_times": {"this_property": ["Our DFT code, HSE06 single point (8 atoms, 75 k-points): 32 s on 16 vCPUs (AMD EPYC).", "Our DFT code, r²SCAN single point with band energies (8 atoms, 5×5×5 k-mesh, bands at 4 k-points): 8 s on 4 vCPUs (AMD EPYC).", "Our DFT code, r²SCAN DFPT Γ-point phonons, permittivity and Born charges with their ground state (8 atoms, 200 k-points, further k-points of its own for the field's response): 52 s on 16 vCPUs (AMD EPYC).", "pydefect, finite-size charge corrections, 15 runs: 2 to 4 s each on 4 vCPUs (AMD EPYC), summing to 39 s.", "Its runs, timed or not, include those on the perfect crystal, and any on an element, but not those behind its hull of competing phases."]}}